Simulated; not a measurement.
{"formula": "NaPdPS4", "space_group": "I4/mcm", "property": "infrared spectrum", "method": {"name": "r²SCAN, from the harmonic vibrations at Γ and the Born charges", "program": "dft", "known_error": "In our tests of r²SCAN on 200 measured infrared and Raman lines of 41 crystals, half of the frequencies were within 1.6% and nine in ten within 7%, soft ones worst, but no intensity was compared with a measurement."}, "notes": ["By symmetry, the optical modes are 2A1g + B1g + 3B2g + 5Eg, seen in Raman spectra alone; 4A2u + 6Eu, seen in infrared spectra alone; and A1u + 2A2g + 3B1u + B2u, seen in neither.", "Only a few kinds of bond are examined in naming a mode's motion, so it may also stretch others.", "The lines are at their harmonic, transverse frequencies. Stability away from Γ wasn't calculated. Intensities are areas, averaged over directions and for a mole of the formula as it's written. A relative one has the largest as 100, and is null where symmetry forbids the line. Brackets give the direction of the field that is absorbed. Only the main shares of the kinetic energy are given.", "The remaining notes are on the crystal's structure and ground state.", "The gap in r²SCAN is typically 20 to 30% too narrow, by our tests."], "structure": {"cell": {"a": 7.35, "c": 12.362}, "sites": [["Na", "4a", 0, 0, 0.25], ["Pd", "4d", 0, 0.5, 0], ["P", "4b", 0, 0.5, 0.25], ["S", "16l", 0.1497, 0.6497, 0.1415]], "relaxed_in": "r²SCAN", "starting_structure": "a measured one from the Crystallography Open Database"}, "values": {"infrared_active_lines": 10, "strongest_line_cm-1": 581, "its_intensity_km_per_mol": 879, "total_intensity_km_per_mol": 1910, "highest_polar_longitudinal_frequency_cm-1": 612, "lines": [{"frequency_cm-1": 64, "symmetry": "A2g", "relative_intensity": null, "raman_active": false, "kinetic_energy": "Na 79%, S 21%"}, {"frequency_cm-1": 66, "symmetry": "Eu (⊥ c)", "relative_intensity": 0, "raman_active": false, "kinetic_energy": "Pd 67%, S 32%"}, {"frequency_cm-1": 78, "symmetry": "A2u (∥ c)", "relative_intensity": 1, "raman_active": false, "kinetic_energy": "Na 91%"}, {"frequency_cm-1": 83, "symmetry": "Eg", "relative_intensity": null, "raman_active": true, "kinetic_energy": "S 69%, P 18%", "motion": "shifts PS₄ groups"}, {"frequency_cm-1": 100, "symmetry": "A2g", "relative_intensity": null, "raman_active": false, "kinetic_energy": "S 79%, Na 21%", "motion": "turns PS₄ groups"}, {"frequency_cm-1": 103, "symmetry": "Eu (⊥ c)", "relative_intensity": 13, "raman_active": false, "kinetic_energy": "Na 59%, Pd 32%"}, {"frequency_cm-1": 118, "symmetry": "B2u", "relative_intensity": null, "raman_active": false, "kinetic_energy": "S 100%", "motion": "turns PS₄ groups"}, {"frequency_cm-1": 122, "symmetry": "Eg", "relative_intensity": null, "raman_active": true, "kinetic_energy": "Na 85%"}, {"frequency_cm-1": 140, "symmetry": "B1g", "relative_intensity": null, "raman_active": true, "kinetic_energy": "S 100%", "motion": "bends PS₄ groups"}, {"frequency_cm-1": 152, "symmetry": "Eu (⊥ c)", "relative_intensity": 8, "raman_active": false, "kinetic_energy": "S 38%, Na 33%, Pd 20%"}, {"frequency_cm-1": 155, "symmetry": "B1u", "relative_intensity": null, "raman_active": false, "kinetic_energy": "Pd 58%, S 42%"}, {"frequency_cm-1": 167, "symmetry": "A1u", "relative_intensity": null, "raman_active": false, "kinetic_energy": "S 100%", "motion": "bends PS₄ groups"}, {"frequency_cm-1": 201, "symmetry": "B2g", "relative_intensity": null, "raman_active": true, "kinetic_energy": "S 67%, P 33%", "motion": "shifts PS₄ groups"}, {"frequency_cm-1": 206, "symmetry": "Eg", "relative_intensity": null, "raman_active": true, "kinetic_energy": "S 81%, P 18%", "motion": "bends PS₄ groups"}, {"frequency_cm-1": 239, "symmetry": "Eu (⊥ c)", "relative_intensity": 5, "raman_active": false, "kinetic_energy": "S 71%, P 20%", "motion": "bends PS₄ groups"}, {"frequency_cm-1": 270, "symmetry": "A2u (∥ c)", "relative_intensity": 40, "raman_active": false, "kinetic_energy": "S 71%, P 24%", "motion": "bends PS₄ groups"}, {"frequency_cm-1": 289, "symmetry": "A2u (∥ c)", "relative_intensity": 28, "raman_active": false, "kinetic_energy": "Pd 55%, S 44%", "motion": "stretches Pd–S"}, {"frequency_cm-1": 298, "symmetry": "B1u", "relative_intensity": null, "raman_active": false, "kinetic_energy": "S 58%, Pd 42%", "motion": "bends PS₄ groups"}, {"frequency_cm-1": 301, "symmetry": "Eg", "relative_intensity": null, "raman_active": true, "kinetic_energy": "S 99%", "motion": "stretches Pd–S"}, {"frequency_cm-1": 313, "symmetry": "Eu (⊥ c)", "relative_intensity": 2, "raman_active": false, "kinetic_energy": "S 65%, Pd 35%", "motion": "stretches Pd–S"}, {"frequency_cm-1": 336, "symmetry": "A1g", "relative_intensity": null, "raman_active": true, "kinetic_energy": "S 100%", "motion": "bends PS₄ groups"}, {"frequency_cm-1": 348, "symmetry": "B2g", "relative_intensity": null, "raman_active": true, "kinetic_energy": "S 95%", "motion": "bends PS₄ groups"}, {"frequency_cm-1": 413, "symmetry": "B1u", "relative_intensity": null, "raman_active": false, "kinetic_energy": "S 100%", "motion": "stretches P–S symmetrically"}, {"frequency_cm-1": 415, "symmetry": "A1g", "relative_intensity": null, "raman_active": true, "kinetic_energy": "S 100%", "motion": "stretches P–S symmetrically"}, {"frequency_cm-1": 537, "symmetry": "Eu (⊥ c)", "relative_intensity": 19, "raman_active": false, "kinetic_energy": "P 59%, S 41%", "motion": "stretches P–S antisymmetrically"}, {"frequency_cm-1": 543, "symmetry": "Eg", "relative_intensity": null, "raman_active": true, "kinetic_energy": "P 63%, S 37%", "motion": "stretches P–S antisymmetrically"}, {"frequency_cm-1": 581, "symmetry": "A2u (∥ c)", "relative_intensity": 100, "raman_active": false, "kinetic_energy": "P 62%, S 37%", "motion": "stretches P–S antisymmetrically"}, {"frequency_cm-1": 583, "symmetry": "B2g", "relative_intensity": null, "raman_active": true, "kinetic_energy": "P 63%, S 37%", "motion": "stretches P–S antisymmetrically"}]}, "ground_state": {"method": "r²SCAN", "program": "dft", "energy_above_hull_meV_per_atom": 0, "magnetic_order": "none"}, "notes_on_the_results": {"notes": ["The Born charges, as means over directions and each element's atoms, are 1.28 for Na, 0.43 for Pd, 2.76 for P and −1.12 for S. A line's dipole needn't follow from the mean Born charges, since their principal values run from −0.19 to 1.58 for Pd, from 1.42 to 5.44 for P and from −2.02 to −0.60 for S."]}, "run_times": {"this_property": ["r²SCAN DFPT Γ-point phonons, permittivity and Born charges with their ground state (14 atoms, 75 k-points, further k-points of its own for the field's response): 40 s on 16 vCPUs (AMD EPYC)."]}}